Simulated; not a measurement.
{"series": "Bi adatoms on faces of Ir", "what_changes": "the face", "about": "These values are gathered from the members' own records, and the series may have further members that aren't given here. A pair of members is compared in the methods that have both. The methods disagree on it if two put it in opposite orders, each by more than any stated margin, and it's otherwise too close to tell if one is within that margin. Signs are counted likewise. A percentage is null where the mean size is within the margin. Agreement between methods doesn't show that they're right.", "quantities": [{"quantity": "barrier for hopping, in the easiest direction, in eV", "methods_and_checks": ["Plane-wave PAW in the DFT code. Sites and paths were searched on a learned potential that was corrected to each member's first method, and were converged in every semilocal one, while any hybrid's values are single points. A barrier for hopping is the highest saddle on the lowest route that was found from the adatom's lowest site to a copy of it, less that site's energy. On flat faces, mostly of metals, r²SCAN+rVV10's barriers have a median error of 26% against 87 measurements, which misses our mark of 20%."], "members": [{"member": "Ir(100)", "r²SCAN+rVV10": 0.979, "PBEsol": 0.966, "RPBE": 0.863}, {"member": "Ir(110)", "note": "Its own record lists a doubt.", "PBEsol": 0.608, "r²SCAN+rVV10": 0.607, "RPBE": 0.522}, {"member": "Ir(111)", "r²SCAN+rVV10": 0.266, "PBEsol": 0.242, "RPBE": 0.228}], "agreement": {"margin": 0.02, "all methods": {"on_each_member's_sign": {"agree": 3, "disagree": 0}, "on_each_pair's_order": {"agree": 3, "disagree": 0}}, "PBEsol against r²SCAN+rVV10": {"on_each_member's_sign": {"agree": 3, "disagree": 0}, "on_each_pair's_order": {"agree": 3, "disagree": 0}, "mean_difference": -0.012, "mean_absolute_difference_as_percent_of_the_mean_size": 2.1, "mean_absolute_difference_in_changes_between_members_as_percent_of_their_mean_size": 3.5}, "RPBE against r²SCAN+rVV10": {"on_each_member's_sign": {"agree": 3, "disagree": 0}, "on_each_pair's_order": {"agree": 3, "disagree": 0}, "mean_difference": -0.0797, "mean_absolute_difference_as_percent_of_the_mean_size": 12.9, "mean_absolute_difference_in_changes_between_members_as_percent_of_their_mean_size": 10.9}}}, {"quantity": "adsorption energy, in eV", "methods_and_checks": ["Plane-wave PAW in the DFT code. Sites and paths were searched on a learned potential that was corrected to each member's first method, and were converged in every semilocal one, while any hybrid's values are single points. An adsorption energy is from the clean slab and the free atom, and is negative where the atom binds. Against 26 measured adsorption energies of metal atoms, nearly all on metals, r²SCAN+rVV10's median error is 26% (0.53 eV; always guessing the measured median gives 15%), and it binds too strongly in 21. That misses our mark of 10%."], "members": [{"member": "Ir(100)", "r²SCAN+rVV10": -5.481, "PBEsol": -5.659, "RPBE": -4.593}, {"member": "Ir(110)", "note": "Its own record lists a doubt.", "PBEsol": -5.535, "r²SCAN+rVV10": -5.22, "RPBE": -4.373}, {"member": "Ir(111)", "r²SCAN+rVV10": -4.391, "PBEsol": -4.617, "RPBE": -3.646}], "agreement": {"margin": 0.02, "all methods": {"on_each_member's_sign": {"agree": 3, "disagree": 0}, "on_each_pair's_order": {"agree": 3, "disagree": 0}}, "PBEsol against r²SCAN+rVV10": {"on_each_member's_sign": {"agree": 3, "disagree": 0}, "on_each_pair's_order": {"agree": 3, "disagree": 0}, "mean_difference": -0.24, "mean_absolute_difference_as_percent_of_the_mean_size": 4.8, "mean_absolute_difference_in_changes_between_members_as_percent_of_their_mean_size": 12.6}, "RPBE against r²SCAN+rVV10": {"on_each_member's_sign": {"agree": 3, "disagree": 0}, "on_each_pair's_order": {"agree": 3, "disagree": 0}, "mean_difference": 0.827, "mean_absolute_difference_as_percent_of_the_mean_size": 16.4, "mean_absolute_difference_in_changes_between_members_as_percent_of_their_mean_size": 13.1}}}]}